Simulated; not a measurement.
{"formula": "Hf2WAu", "space_group": "P4/mmm", "property": "orbital make-up of the electronic states", "method": {"name": "r²SCAN, with Löwdin's projections of the states", "program": "our DFT code", "known_error": "In our tests on 61 crystals, our DFT code and VASP agreed within 0.05 eV on a centre and 1 point on a share nine times in ten, but another choice of orbitals often changes a share by 10 to 60% of itself, and typically moves a centre by 0.1 eV, or by 0.3 for an early metal's d and 0.7 for a metal's p."}, "notes": ["Our DFT code projects the states on free atoms' orbitals, made orthogonal by Löwdin's method, and our own script averages over energy, so counts and shares are approximate.", "A shell's centre is the mean energy of the middle 80% of its filled states, over all its element's atoms, and its marks are the means around their 10% and 90% points. Its count includes its share of the bonds, so a formally empty shell has one too.", "Energies are from the Fermi level, and states are counted down to −12 eV, or −17 for Hf 5d and W 5d. A shell may have gaps between its marks, so its centre is a mean and needn't be a level. Weight in a distant band can pull a mark far out, and the centre too.", "Densities of states are of both spins, and are converged to about 5%, except beside narrow peaks and in dips. Those at the Fermi level are averaged over about 0.1 eV, so beside a steep edge they take in its tail.", "The rest of the states lies in shells that aren't named, such as most elements' outer s, or in no orbital, as between the atoms. Most metals' empty p shells aren't projected on, so their neighbours' counts and shares take in part of that weight.", "These states are calculated without spin–orbit coupling, which would split Au 5d, Hf 5d and W 5d."], "values": {"filled_shells": {"Hf 5d": {"electrons_per_atom": 3.0, "centre_eV": -2.31, "lower_mark_eV": -5.6, "upper_mark_eV": -0.5}, "W 5d": {"electrons_per_atom": 5.2, "centre_eV": -1.74, "lower_mark_eV": -3.6, "upper_mark_eV": -0.5}, "Au 5d": {"electrons_per_atom": 9.5, "centre_eV": -5.44, "lower_mark_eV": -6.2, "upper_mark_eV": -3.9}}, "states_at_the_fermi_level_per_eV_per_atom": 0.74, "mean_states_per_eV_per_atom_in_ranges_from_the_fermi_level": {"−1.5 to 0 eV": 0.96, "−0.3 to 0 eV": 0.71, "0 to 0.3 eV": 0.73, "0 to 1.5 eV": 0.55}, "shares_at_the_fermi_level_percent": {"Hf 5d": 44, "W 5d": 27, "Au 5d": 5, "the rest": 24}, "states_at_the_fermi_level_per_eV_per_atom_of_its_element": {"Hf 5d": 0.66, "W 5d": 0.81, "Au 5d": 0.13}}, "structure": {"cell": {"a": 3.373, "c": 6.615}, "sites": [["Hf", "2g", 0, 0, 0.2361], ["W", "1c", 0.5, 0.5, 0], ["Au", "1d", 0.5, 0.5, 0.5]], "relaxed_in": "r²SCAN", "starting_structure": "a calculated one from the Alexandria database"}, "ground_state": {"method": "r²SCAN", "program": "our DFT code", "energy_above_hull_meV_per_atom": 103, "magnetic_order": "none"}, "notes_on_the_results": {"notes": ["Within 1.5 eV of the Fermi level the density of states, per eV and atom and averaged over about 0.1 eV, is highest (1.46) at −1.25 eV. It stays above half of that from −1.83 to −0.33 eV, which reaches beyond those 1.5 eV. Within 1.5 eV of the Fermi level it is lowest (0.26) at +1.30 eV."]}, "run_times": {"this_property": ["Our DFT code, r²SCAN single point with density of states (4 atoms, 726 k-points, 3,610-point k-mesh for the density of states): 34 s on 4 vCPUs (Intel Xeon)."]}}